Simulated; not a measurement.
{"formula": "Ga4Sb3As", "space_group": "P-43m", "property": "a calculation that gave no result", "of": {"calculation": "a search for hops in a learned potential", "settings": {"ion": "As", "by": "vacancy"}}, "method": {"name": "a search for hops in a learned potential, for the crystal as relaxed in r²SCAN+rVV10", "program": "UPET 0.3.1, and the DFT code"}, "notes": ["The remaining notes are on the crystal's structure and ground state.", "With spin–orbit coupling a gap in r²SCAN+rVV10 is usually too narrow, so it needn't be nearer the real one than the gap without."], "caution": "The crystal's structure or ground state is in some doubt; see the notes after the results.", "structure": {"cell": {"a": 5.993}, "sites": [["Ga", "4e", 0.241, 0.241, 0.241], ["Sb", "3c", 0, 0.5, 0.5], ["As", "1a", 0, 0, 0]], "relaxed_in": "r²SCAN+rVV10", "starting_structure": "an ordered model of a disordered alloy, made by putting other elements into a structure from the Materials Project or the Crystallography Open Database and relaxing it with the learned potential PET-OMat"}, "ground_state": {"method": "r²SCAN+rVV10", "program": "dft", "energy_above_hull_meV_per_atom": 24, "magnetic_order": "none"}, "notes_on_the_results": {"notes": ["No barrier is given for As by vacancies, since the search in the learned potential failed to reach the saddle of a hop that may decide the barrier, and a second search, in PET-OMat, gave no sound path either. So DFT had no sound path to calculate. The search ran in the learned potential PET-MAD, in a supercell of 64 atoms that repeats every 12.0 Å, with the crystal's lattice held. The vacancy and its saddles were then relaxed again in a cell of 256 atoms (20.8 Å), whose energies are given. The potential has no notion of charge. Energies are counted from the vacancy's lowest form. The lowest hop is one of 5.99 Å along ⟨100⟩, with its saddle at 4.51 eV in the smaller cell. A saddle that is given only for the smaller cell couldn't be followed into the larger. Of 2 candidate hops, 1 was followed to a saddle. As the potential relaxes them, without DFT, the hops that it followed to a saddle cross the crystal in all three directions at 4.51 eV, which is at best an upper limit. That figure doesn't count as a value. Halfway along, and roughly relaxed by the potential in the smaller cell, one hop whose saddle wasn't reached lies at 3.31 eV. The search broke down there, so that is no result. Its band had its highest image at 9.86 eV when given up, which is no result either. The search was then repeated with PET-OMat as the potential. As the potential relaxes them, without DFT, the hops that it followed to a saddle cross the crystal in all three directions at 3.77 eV, which is at best an upper limit. That figure doesn't count as a value. Halfway along, and roughly relaxed by the potential in the smaller cell, one hop whose saddle wasn't reached lies at 3.00 eV. The search broke down there, so that is no result. Its band had its highest image at 11.91 eV when given up, which is no result either. Every barrier, place, length and energy here, but the perfect crystal's, comes from structures that the learned potential relaxed and DFT didn't. Fixed settings of the search for hops, unless a run says otherwise: BFGS relaxes the defect's forms to 0.015 eV/Å or for 150 steps, whichever comes first. A band starts with 5 to 9 images between its ends, and has springs of 1 eV/Å² and the improved tangent. FIRE moves it to 0.3 eV/Å or for 25 steps, and then, with its top image climbing and looser limits for the others, to 0.04 eV/Å or for 80 steps. A band that passes a resting place is split there. A top image that hasn't settled is then moved on its own, by BFGS. A hop is given up if its ends relax to other places, if over 0.12 eV/Å is left on its top image, or if an atom jumps over 2.2 Å between images. In a larger cell BFGS relaxes each form and saddle to 0.01 eV/Å or for 110 steps, with a saddle kept from moving along its band. Any band still running 120 minutes into the search is stopped, and so is any relaxation at 180 minutes. Within one search, any second potential only recalculates the energies, with no atom moved, and its figures aren't given here.", "The remaining notes are on the crystal's structure and ground state.", "In r²SCAN+rVV10, a gap as narrow as this crystal's is often half the real one, or less."]}, "run_times": {"this_calculation": ["The learned potential PET-MAD, relaxations and nudged elastic bands for a vacancy's hops (63 atoms, at least 1 path, minima and saddles relaxed again with 255 atoms): 17 min on 16 vCPUs (Intel Xeon).", "The learned potential PET-OMat, relaxations and nudged elastic bands for a vacancy's hops (63 atoms, at least 1 path, minima and saddles relaxed again with 255 atoms): 7.6 min on 16 vCPUs (Intel Xeon).", "Together these used 6.5 vCPU-hours."]}}